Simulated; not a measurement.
{"series": "Responses to fields and strains: Fluorite oxides with 2 Al on cation sites and 1 anion vacancy, in a cell of 32 formula units, as a (111) film at +3% strain", "what_changes": "the host", "about": "These values are gathered from the members' own records, and the series may have further members that aren't given here. A pair of members is compared in the methods that have both. The methods disagree on it if two put it in opposite orders, each by more than any stated margin, and it's otherwise too close to tell if one is within that margin. Signs are counted likewise. A percentage is null where the mean size is within the margin. Agreement between methods doesn't show that they're right.", "quantities": [{"quantity": "the tetragonal phase's static permittivity normal to the film, with its fourfold axis at about 55° to the film's normal", "methods_and_checks": ["DFT, for one domain at 0 K, from structures that the learned potential PET-MAD proposed. Each functional has its own relaxations. Against measurements, the static permittivity of stress-free cells in r²SCAN+rVV10 had errors of −31 to +145% (8 values) in HfO2 and its alloys and −11 to +27% (6 values) in ZrO2 and its alloys."], "members": [{"member": "Hf0.5Zr0.5O2", "note": "In every method the tetragonal cell has distorted with the cell's own period, and only 42 to 50% of the Hf and Zr that could have eight bonds keep them. That can halve its permittivity.", "r²SCAN+rVV10": 28.4, "r²SCAN": 29.9, "PBEsol": 29.2, "LDA": 26.6}, {"member": "HfO2", "note": "In every method the tetragonal cell has distorted with the cell's own period, and only 27 to 34% of the Hf and Zr that could have eight bonds keep them. That can halve its permittivity.", "r²SCAN+rVV10": 26.8, "LDA": 23.6}, {"member": "ZrO2", "note": "In every method the tetragonal cell has distorted with the cell's own period, and only 46 to 57% of the Hf and Zr that could have eight bonds keep them. That can halve its permittivity.", "r²SCAN+rVV10": 30.9, "r²SCAN": 29.5, "PBEsol": 30.2, "LDA": 27.0}], "agreement": {"margin": 0.3, "all methods": {"on_each_member's_sign": {"agree": 3, "disagree": 0}, "on_each_pair's_order": {"agree": 2, "disagree": 1}}, "LDA against r²SCAN+rVV10": {"on_each_member's_sign": {"agree": 3, "disagree": 0}, "on_each_pair's_order": {"agree": 3, "disagree": 0}, "mean_difference": -2.97, "mean_absolute_difference_as_percent_of_the_mean_size": 10.3, "mean_absolute_difference_in_changes_between_members_as_percent_of_their_mean_size": 51.2}, "r²SCAN against r²SCAN+rVV10": {"on_each_member's_sign": {"agree": 2, "disagree": 0}, "on_each_pair's_order": {"agree": 0, "disagree": 1}, "mean_difference": 0.05, "mean_absolute_difference_as_percent_of_the_mean_size": 4.9, "mean_absolute_difference_in_changes_between_members_as_percent_of_their_mean_size": 116.0}, "PBEsol against r²SCAN+rVV10": {"on_each_member's_sign": {"agree": 2, "disagree": 0}, "on_each_pair's_order": {"agree": 1, "disagree": 0}, "mean_difference": 0.05, "mean_absolute_difference_as_percent_of_the_mean_size": 2.5, "mean_absolute_difference_in_changes_between_members_as_percent_of_their_mean_size": 60.0}}}, {"quantity": "the monoclinic phase's static permittivity normal to the film, with its long axis (when stress-free) at about 55° to the film's normal, its twofold axis at about 55° to the film's normal and the normal within its obtuse angle", "methods_and_checks": ["DFT, for one domain at 0 K, from structures that the learned potential PET-MAD proposed. Each functional has its own relaxations. Against measurements, the static permittivity of stress-free cells in r²SCAN+rVV10 had errors of −31 to +145% (8 values) in HfO2 and its alloys and −11 to +27% (6 values) in ZrO2 and its alloys."], "members": [{"member": "Hf0.5Zr0.5O2", "r²SCAN+rVV10": 18.8, "r²SCAN": 19.1, "PBEsol": 19.8, "LDA": 19.0}, {"member": "HfO2", "r²SCAN+rVV10": 17.8, "r²SCAN": 18.0, "PBEsol": 18.7, "LDA": 18.0}, {"member": "ZrO2", "r²SCAN+rVV10": 20.1, "r²SCAN": 20.4, "PBEsol": 21.1, "LDA": 20.0}], "agreement": {"margin": 0.2, "all methods": {"on_each_member's_sign": {"agree": 3, "disagree": 0}, "on_each_pair's_order": {"agree": 3, "disagree": 0}}, "r²SCAN against r²SCAN+rVV10": {"on_each_member's_sign": {"agree": 3, "disagree": 0}, "on_each_pair's_order": {"agree": 3, "disagree": 0}, "mean_difference": 0.267, "mean_absolute_difference_as_percent_of_the_mean_size": 1.4, "mean_absolute_difference_in_changes_between_members_as_percent_of_their_mean_size": 4.3}, "PBEsol against r²SCAN+rVV10": {"on_each_member's_sign": {"agree": 3, "disagree": 0}, "on_each_pair's_order": {"agree": 3, "disagree": 0}, "mean_difference": 0.967, "mean_absolute_difference_as_percent_of_the_mean_size": 5.1, "mean_absolute_difference_in_changes_between_members_as_percent_of_their_mean_size": 4.3}, "LDA against r²SCAN+rVV10": {"on_each_member's_sign": {"agree": 3, "disagree": 0}, "on_each_pair's_order": {"agree": 3, "disagree": 0}, "mean_difference": 0.1, "mean_absolute_difference_as_percent_of_the_mean_size": 0.9, "mean_absolute_difference_in_changes_between_members_as_percent_of_their_mean_size": 13.0}}}]}